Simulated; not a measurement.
{"formula": "GaSiSe3", "space_group": "P-31m", "property": "infrared spectrum", "method": {"name": "r²SCAN+rVV10, from the harmonic vibrations at Γ and the Born charges, with the response to a field in r²SCAN", "program": "dft", "known_error": "In our tests of r²SCAN on 200 measured infrared and Raman lines of 41 crystals, half of the frequencies were within 1.6% and nine in ten within 7%, soft ones worst, but no intensity was compared with a measurement."}, "notes": ["By symmetry, the optical modes are 3A1g + 5Eg, seen in Raman spectra alone; 3A2u + 4Eu, seen in infrared spectra alone; and A1u + 2A2g, seen in neither.", "Only a few kinds of bond are examined in naming a mode's motion, so it may also stretch others.", "The lines are at their harmonic, transverse frequencies. Stability away from Γ wasn't calculated. Intensities are areas, averaged over directions and for a mole of the formula as it's written. A relative one has the largest as 100, and is null where symmetry forbids the line. Brackets give the direction of the field that is absorbed. Only the main shares of the kinetic energy are given.", "The remaining notes are on the crystal's structure and ground state.", "The gap in r²SCAN+rVV10 is typically 20 to 30% too narrow, by our tests."], "caution": "Some of these results are doubtful; see the notes after them.", "values": {"infrared_active_lines": 7, "strongest_line_cm-1": 424, "its_intensity_km_per_mol": 611, "total_intensity_km_per_mol": 1447, "highest_polar_longitudinal_frequency_cm-1": 441, "lines": [{"frequency_cm-1": 69, "symmetry": "A2g", "relative_intensity": null, "raman_active": false, "kinetic_energy": "Ga 68%, Se 32%"}, {"frequency_cm-1": 77, "symmetry": "Eg", "relative_intensity": null, "raman_active": true, "kinetic_energy": "Se 85%", "motion": "turns Si₂Se₆ groups"}, {"frequency_cm-1": 113, "symmetry": "Eu (⊥ c)", "relative_intensity": 9, "raman_active": false, "kinetic_energy": "Se 74%, Ga 21%", "motion": "bends Si₂Se₆ groups"}, {"frequency_cm-1": 117, "symmetry": "A2u (∥ c)", "relative_intensity": 0, "raman_active": false, "kinetic_energy": "Si 43%, Se 35%, Ga 23%", "motion": "bends Si₂Se₆ groups"}, {"frequency_cm-1": 121, "symmetry": "Eu (⊥ c)", "relative_intensity": 95, "raman_active": false, "kinetic_energy": "Ga 53%, Se 47%", "motion": "stretches Ga–Se"}, {"frequency_cm-1": 126, "symmetry": "Eg", "relative_intensity": null, "raman_active": true, "kinetic_energy": "Se 63%, Ga 35%", "motion": "bends Si₂Se₆ groups"}, {"frequency_cm-1": 145, "symmetry": "A1u", "relative_intensity": null, "raman_active": false, "kinetic_energy": "Se 100%", "motion": "bends Si₂Se₆ groups"}, {"frequency_cm-1": 148, "symmetry": "A2g", "relative_intensity": null, "raman_active": false, "kinetic_energy": "Se 68%, Ga 32%", "motion": "turns Si₂Se₆ groups"}, {"frequency_cm-1": 152, "symmetry": "Eg", "relative_intensity": null, "raman_active": true, "kinetic_energy": "Se 49%, Ga 45%", "motion": "stretches Ga–Se"}, {"frequency_cm-1": 159, "symmetry": "Eu (⊥ c)", "relative_intensity": 19, "raman_active": false, "kinetic_energy": "Se 90%", "motion": "bends Si₂Se₆ groups"}, {"frequency_cm-1": 160, "symmetry": "A1g", "relative_intensity": null, "raman_active": true, "kinetic_energy": "Se 100%", "motion": "bends Si₂Se₆ groups"}, {"frequency_cm-1": 168, "symmetry": "Eg", "relative_intensity": null, "raman_active": true, "kinetic_energy": "Se 87%", "motion": "bends Si₂Se₆ groups"}, {"frequency_cm-1": 208, "symmetry": "A2u (∥ c)", "relative_intensity": 7, "raman_active": false, "kinetic_energy": "Se 55%, Ga 44%", "motion": "stretches Ga–Se"}, {"frequency_cm-1": 218, "symmetry": "A1g", "relative_intensity": null, "raman_active": true, "kinetic_energy": "Se 99%", "motion": "stretches Si–Se symmetrically"}, {"frequency_cm-1": 299, "symmetry": "A2u (∥ c)", "relative_intensity": 6, "raman_active": false, "kinetic_energy": "Si 48%, Se 39%", "motion": "stretches Si–Se symmetrically"}, {"frequency_cm-1": 418, "symmetry": "Eg", "relative_intensity": null, "raman_active": true, "kinetic_energy": "Si 83%, Se 17%", "motion": "stretches Si–Se antisymmetrically"}, {"frequency_cm-1": 424, "symmetry": "Eu (⊥ c)", "relative_intensity": 100, "raman_active": false, "kinetic_energy": "Si 81%, Se 19%", "motion": "stretches Si–Se antisymmetrically"}, {"frequency_cm-1": 547, "symmetry": "A1g", "relative_intensity": null, "raman_active": true, "kinetic_energy": "Si 99%", "motion": "stretches Si–Si"}]}, "structure": {"cell": {"a": 6.315, "c": 6.682}, "sites": [["Ga", "2c", "1/3", "2/3", 0], ["Si", "2e", 0, 0, 0.1688], ["Se", "6k", 0.3505, 0, 0.2493]], "relaxed_in": "r²SCAN+rVV10", "starting_structure": "a calculated one from the Alexandria database"}, "ground_state": {"method": "r²SCAN+rVV10", "program": "dft", "energy_above_hull_meV_per_atom": 58, "magnetic_order": "none"}, "notes_on_the_results": {"notes": ["The second strongest line, at 121 cm⁻¹, is 95% as strong as the strongest, so a small error could make them change places.", "The Born charges, as means over directions and each element's atoms, are 3.46 for Ga, 1.87 for Si and −1.78 for Se. A line's dipole needn't follow from the mean Born charges, since their principal values run from 1.87 to 4.26 for Ga, from 0.46 to 2.57 for Si and from −2.71 to −0.74 for Se."]}, "run_times": {"this_property": ["r²SCAN+rVV10 finite-difference Γ-point phonons with their ground state (10 atoms, 81 k-points): 59 s on 16 vCPUs (Intel Xeon).", "r²SCAN DFPT permittivity and Born charges with their ground state (10 atoms, 81 k-points, further k-points of its own for the field's response): 47 s on 16 vCPUs (Intel Xeon).", "Together these used 28 vCPU-minutes."]}}